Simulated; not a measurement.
{"formula": "BiMg2O4", "space_group": "C2/m", "property": "plasma frequency and Fermi velocity", "method": {"name": "r²SCAN", "program": "The DFT code and BoltzTraP2 26.3.1", "known_error": "In our tests on 28 metals, its plasma frequencies missed the measured ones by 13% in the median and were mostly too high, most of all in the magnets Fe and FeSn, at 1.7 and 2.6 times the measured."}, "notes": ["BoltzTraP2 interpolated the bands from 1527 irreducible k-points. The sums over the Fermi surface are at 300 K, without spin–orbit coupling. The plasma frequency is Drude's, unscreened. All electrons are taken to have one mean free path λ, which isn't calculated. Correlations that make electrons heavier are left out."], "caution": "The crystal's structure or ground state is in some doubt; see the notes after the results.", "values": {"plasma_frequency_eV": 1.75, "rms_fermi_velocity_1e5_m_per_s": 3.09, "resistivity_times_mean_free_path_1e-16_ohm_m2": 50.3, "lowest_plasma_frequency_eV": 0.42, "highest_plasma_frequency_eV": 2.84, "resistivity_times_mean_free_path_along_best_axis_1e-16_ohm_m2": 19.1, "resistivity_times_mean_free_path_along_worst_axis_1e-16_ohm_m2": 779}, "structure": {"cell": {"a": 10.926, "b": 3.578, "c": 5.267, "beta": 105.17}, "sites": [["Bi", "2a", 0, 0, 0], ["Mg", "4i", 0.3567, 0, 0.4915], ["O", "4i", 0.1652, 0, 0.3487], ["O", "4i", 0.4506, 0, 0.2155]], "relaxed_in": "r²SCAN", "starting_structure": "a calculated one from the Alexandria database"}, "ground_state": {"method": "r²SCAN", "program": "dft", "energy_above_hull_meV_per_atom": 120, "magnetic_order": "none"}, "notes_on_the_results": {"notes": ["The plasma frequency is 2.84 eV along b, 0.95 at 24° from the normal to the ab plane and 0.42 along [10−1], with a root mean square of 1.75. On their own k-mesh, these sums have 0.17 states per eV and atom at the Fermi level.", "The resistivity times λ is 19.1 × 10⁻¹⁶ Ω m² along b, 170 at 24° from the normal to the ab plane and 779 at 2° from [10−1], with a harmonic mean of 50.3.", "The remaining notes are on the crystal's structure and ground state.", "Another structure of this formula, one from OQMD in space group Fd-3m, lies 61 meV per atom below the crystal.", "By the formula's charges, its Bi has a partly filled s shell, so in the real crystal those ions may split into two valences and open a gap. In our tests BaBiO₃, SrBiO₃ and BiO₂ were metals with one Bi site, but had gaps in lower forms with two."]}, "run_times": {"this_property": ["r²SCAN single point with band energies, 5 runs (7 atoms, 432 k-points): from 7 s (bands at 238 k-points) to 12 s (bands at 1,527 k-points) on 16 vCPUs (AMD EPYC), summing to 45 s.", "BoltzTraP2, band interpolation and Boltzmann transport, 3 runs (7 atoms, 1 band): from 2 s (238 irreducible k-points) to 13 s (1,527 irreducible k-points) on 4 vCPUs (AMD EPYC), summing to 18 s.", "Together these used 13 vCPU-minutes."]}}